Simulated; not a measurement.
{"formula": "Rb3Li3Sb2", "space_group": "R-3m", "property": "electric field gradients and quadrupole couplings", "method": {"name": "r²SCAN+rVV10", "program": "dft", "known_error": "In our tests on 74 crystals, 83 quadrupole couplings of various elements lay typically 10% from the measured ones, and within 25% four times in five, though small ones can be far off."}, "notes": ["The gradients are for atoms at rest. Vzz is the tensor's principal value of largest size. A coupling is the size of eQVzz/h, for the isotope's tabulated quadrupole moment Q (Stone, IAEA, INDC(NDS)-0833, 2021). A site's number counts its element's sites in the structure's order.", "Spin–orbit coupling is left out, which can move the gradients at and beside Sb. In our tests it moved some heavy elements' by next to nothing, and Bi's in Bi₂Se₃ by over half.", "The remaining notes are on the crystal's structure and ground state.", "The gap in r²SCAN+rVV10 is typically 20 to 30% too narrow, by our tests."], "structure": {"cell": {"a": 6.43, "c": 23.896}, "sites": [["Rb", "3a", 0, 0, 0], ["Rb", "6c", 0, 0, 0.4002], ["Li", "9d", 0.5, 0, 0.5], ["Sb", "6c", 0, 0, 0.2473]], "relaxed_in": "r²SCAN+rVV10", "starting_structure": "a calculated one, made by putting other elements into a structure from the Materials Project or the Crystallography Open Database and relaxing it with the learned potential PET-OMat"}, "values": {"sites": {"Rb1": {"Vzz_1e21_V_per_m2": -0.33, "asymmetry": 0.0, "isotope": "87Rb", "quadrupole_coupling_size_MHz": 1.07, "highest_NQR_line_MHz": 0.536}, "Rb2": {"Vzz_1e21_V_per_m2": 1.6, "asymmetry": 0.0, "isotope": "87Rb", "quadrupole_coupling_size_MHz": 5.15, "highest_NQR_line_MHz": 2.58}, "Li": {"Vzz_1e21_V_per_m2": -0.37, "asymmetry": 0.06, "isotope": "7Li", "quadrupole_coupling_size_MHz": 0.359, "highest_NQR_line_MHz": 0.179}, "Sb": {"Vzz_1e21_V_per_m2": -1.3, "asymmetry": 0.0, "Vzz_axis": "along c", "isotope": "121Sb", "quadrupole_coupling_size_MHz": 17.1, "highest_NQR_line_MHz": 5.14}}}, "ground_state": {"method": "r²SCAN+rVV10", "program": "dft", "energy_above_hull_meV_per_atom": 42, "magnetic_order": "none"}, "notes_on_the_results": {"notes": ["By Löwdin's projections, Sb's p orbital along the axis of Vzz holds 1.59 electrons, and the two across it 1.59 each on average. These counts move charge from anions to cations, so they compare only between sites with like neighbours, and to about 0.03 electron. In our tests an imbalance of under 0.2 electron followed the gradient poorly."]}, "run_times": {"this_property": ["r²SCAN+rVV10 single point with electric field gradients (8 atoms, 196 k-points): 23 s on 4 vCPUs (Intel Xeon).", "r²SCAN+rVV10 single point (8 atoms, 196 k-points): 21 s on 4 vCPUs (Intel Xeon).", "Together these used 2.9 vCPU-minutes."]}}